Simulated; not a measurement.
{"formula": "BaPt2Al3", "space_group": "C2/m", "property": "orbital make-up of the electronic states", "method": {"name": "r²SCAN, with Löwdin's projections of the states", "program": "our DFT code", "known_error": "In our tests on 61 crystals, our DFT code and VASP agreed within 0.05 eV on a centre and 1 point on a share nine times in ten, but another choice of orbitals often changes a share by 10 to 60% of itself, and typically moves a centre by 0.1 eV, or by 0.3 for an early metal's d and 0.7 for a metal's p."}, "notes": ["Our DFT code projects the states on free atoms' orbitals, made orthogonal by Löwdin's method, and our own script averages over energy, so counts and shares are approximate.", "A shell's centre is the mean energy of the middle 80% of its filled states, over all its element's atoms, and its marks are the means around their 10% and 90% points. Its count includes its share of the bonds, so a formally empty shell has one too.", "Energies are from the Fermi level, and states are counted down to −12 eV, or −17 for Ba 5p and Al 3p. A shell may have gaps between its marks, so its centre is a mean and needn't be a level. Weight in a distant band can pull a mark far out, and the centre too.", "Densities of states are of both spins, and are converged to about 5%, except beside narrow peaks and in dips. Those at the Fermi level are averaged over about 0.1 eV, so beside a steep edge they take in its tail.", "The rest of the states lies in shells that aren't named, such as most elements' outer s, or in no orbital, as between the atoms. Most metals' empty p shells aren't projected on, so their neighbours' counts and shares take in part of that weight.", "The empty d shell of Ba is projected on for the shares, and not for the counts.", "The d shell of Ba is wide enough to take in part of the neighbours' states, so its weight at the Fermi level can be too high.", "These states are calculated without spin–orbit coupling, which would split Ba 5p and Pt 5d."], "caution": "The crystal's structure or ground state is in some doubt; see the notes after the results.", "values": {"filled_shells": {"Ba 5p": {"electrons_per_atom": 6.0, "centre_eV": -13.37, "lower_mark_eV": -13.6, "upper_mark_eV": -12.5}, "Pt 5d": {"electrons_per_atom": 9.1, "centre_eV": -3.85, "lower_mark_eV": -5.5, "upper_mark_eV": -2.4}, "Al 3p": {"electrons_per_atom": 2.3, "centre_eV": -3.61, "lower_mark_eV": -7.9, "upper_mark_eV": -0.5}}, "states_at_the_fermi_level_per_eV_per_atom": 0.38, "mean_states_per_eV_per_atom_in_ranges_from_the_fermi_level": {"−1.5 to 0 eV": 0.45, "−0.3 to 0 eV": 0.47, "0 to 0.3 eV": 0.4, "0 to 1.5 eV": 0.37}, "shares_at_the_fermi_level_percent": {"Al 3p": 44, "Ba 5d": 19, "Pt 5d": 16, "the rest": 21}, "states_at_the_fermi_level_per_eV_per_atom_of_its_element": {"Ba 5d": 0.43, "Pt 5d": 0.18, "Al 3p": 0.33}}, "structure": {"cell": {"a": 17.492, "b": 4.261, "c": 10.363, "beta": 98.02}, "sites": [["Ba", "2a", 0, 0, 0], ["Ba", "4i", 0.1429, 0, 0.7206], ["Pt", "4i", 0.1967, 0, 0.1469], ["Pt", "4i", 0.3547, 0, 0.5343], ["Pt", "4i", 0.5038, 0, 0.262], ["Al", "2d", 0, 0.5, 0.5], ["Al", "4i", 0.0681, 0, 0.3478], ["Al", "4i", 0.2227, 0, 0.4056], ["Al", "4i", 0.2981, 0, -0.0036], ["Al", "4i", 0.3571, 0, 0.7751]], "relaxed_in": "r²SCAN", "starting_structure": "a guess, made by putting other elements into a known structure and scaling its cell"}, "ground_state": {"method": "r²SCAN", "program": "our DFT code", "energy_above_hull_meV_per_atom": 60, "magnetic_order": "none"}, "notes_on_the_results": {"notes": ["Within 1.5 eV of the Fermi level the density of states, per eV and atom and averaged over about 0.1 eV, is highest (0.50) at −0.25 eV. Within 1.5 eV of the Fermi level it is lowest (0.33) at +0.45 eV.", "The remaining notes are on the crystal's structure and ground state.", "The crystal's relaxation moved far from the starting structure.", "Another structure of this formula, one from Alexandria in space group Cmcm, lies 60 meV per atom below the crystal."]}, "run_times": {"this_property": ["Our DFT code, r²SCAN single point with density of states, 2 runs (18 atoms, 324 k-points, 1,792-point k-mesh for the density of states): 3.8 to 4.6 min each on 16 vCPUs (Intel Xeon).", "Of these, the runs added for the analysis of the shells (methods run: r²SCAN) used 74 vCPU-minutes.", "Of these, the runs added for the analysis of the Fermi level (methods run: r²SCAN) used 61 vCPU-minutes.", "A calculation may also rest on runs that weren't added for it."]}}